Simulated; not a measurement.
{"formula": "Ti8MoGa2", "space_group": "Immm", "property": "electric field gradients and quadrupole couplings", "method": {"name": "r²SCAN", "program": "dft", "known_error": "In our tests on 74 crystals, none a known magnet or with a U, 83 quadrupole couplings lay typically 10% from the measured ones, but small ones can be far off, and in four salts with nearly degenerate d orbitals Fe's Mössbauer splittings were mostly 1.6 to 3 times too large."}, "notes": ["The gradients are for atoms at rest. Vzz is the tensor's principal value of largest size. A coupling is the size of eQVzz/h, for the isotope's tabulated quadrupole moment Q (Stone, IAEA, INDC(NDS)-0833, 2021). A site's number counts its element's sites in the structure's order.", "The gradients are those of the magnetic state, whose order, uneven filling of the orbitals or slight distortion can give a site a gradient or an asymmetry that the structure's symmetry forbids. Where it makes a site's atoms differ, the largest is given. An NQR line leaves out the hyperfine field of that order, which would split it.", "The remaining notes are on the crystal's structure and ground state.", "r²SCAN can give a metal moments that are too large, or that the real one lacks, and can choose the wrong order."], "caution": "Some of these results are doubtful; see the notes after them.", "structure": {"cell": {"a": 4.631, "b": 6.076, "c": 13.135}, "sites": [["Ti", "4g", 0, 0.2649, 0], ["Ti", "4i", 0, 0, 0.1733], ["Ti", "8l", 0, 0.2296, 0.3615], ["Mo", "2b", 0, 0.5, 0.5], ["Ga", "4j", 0.5, 0, 0.3131]], "relaxed_in": "r²SCAN", "starting_structure": "a calculated one from the Alexandria database"}, "values": {"sites": {"Ti1": {"Vzz_1e21_V_per_m2": 2.09, "asymmetry": 0.1, "isotope": "49Ti", "quadrupole_coupling_size_MHz": 12.5, "highest_NQR_line_MHz": 2.68}, "Ti2": {"Vzz_1e21_V_per_m2": 2.69, "asymmetry": 0.33, "isotope": "49Ti", "quadrupole_coupling_size_MHz": 16.1, "highest_NQR_line_MHz": 3.41}, "Ti3": {"Vzz_1e21_V_per_m2": 4.39, "asymmetry": 0.07, "isotope": "49Ti", "quadrupole_coupling_size_MHz": 26.2, "highest_NQR_line_MHz": 5.62}, "Mo": {"Vzz_1e21_V_per_m2": -21.6, "asymmetry": 0.18, "isotope": "95Mo", "quadrupole_coupling_size_MHz": 11.5, "highest_NQR_line_MHz": 3.43}, "Ga": {"Vzz_1e21_V_per_m2": 2.11, "asymmetry": 0.74, "Vzz_axis": "along b (towards a neighbouring Ti)", "isotope": "69Ga", "quadrupole_coupling_size_MHz": 8.71, "highest_NQR_line_MHz": 4.74}}}, "ground_state": {"method": "r²SCAN", "program": "dft", "energy_above_hull_meV_per_atom": 80, "magnetic_order": "antiferromagnetic"}, "notes_on_the_results": {"notes": ["By Löwdin's projections, Ga's p orbital along the axis of Vzz holds 0.96 electrons, and the two across it 1.02 each on average. These counts move charge from anions to cations, so they compare only between sites with like neighbours, and to about 0.03 electron. In our tests an imbalance of under 0.2 electron followed the gradient poorly.", "At Ti1, Ti2, Ti3 and Mo, a coarser mesh of k-points may change the gradient by up to a quarter, or by 0.04 × 10²¹ V/m² where it is small."]}, "run_times": {"this_property": ["r²SCAN single point with electric field gradients, 2 runs (22 atoms, spin-polarised): 94 s (252 k-points) and 8.2 min (528 k-points) on 16 vCPUs.", "r²SCAN single point (22 atoms, 240 k-points, spin-polarised): 5.2 min on 16 vCPUs (Intel Xeon).", "Together these used 4.0 vCPU-hours."]}}